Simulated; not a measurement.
{"property": "binding energies and charge levels of a defect pair", "host": "wurtzite GaN", "formula": "GaN", "space_group": "P6_3mc", "defect": "Si on a site of Ga next to an interstitial N", "symbol": "Si_Ga–N_i", "method": "The defects' values and the gaps are calculated by DFT, and not measured. The main ones are the hybrid HSE06's, with r²SCAN's beside them where those were obtained. The program is the DFT code, a plane-wave PAW code, at 420 eV, with one mean-value k-point in each supercell. In every functional the cell is held at r²SCAN's lattice, and the host's sites and the distances between them are r²SCAN's. At each charge r²SCAN relaxed many starts in the small cell (sites, bonds made or broken, spins and random moves), and the best of those in the main cell. HSE06 then relaxed the best few at the charges that might be stable, with further starts where a carrier might settle on one atom. Charged cells have Kumagai and Oba's correction (Phys. Rev. B 89, 195205), by our own code, with the static permittivity. Band edges are the perfect crystal's in the same functional, a hybrid's from a coarse mesh plus r²SCAN's change to a fine one, and they aren't shifted to the measured gap. As a check of the size, r²SCAN's lowest structures were relaxed again in the large cell. There is no spin–orbit coupling, dispersion term or vibrational energy. Each run's spin is collinear and fixed. Open shells with no net spin were tried only on dangling bonds in a covalent crystal, or where some moments had turned over by themselves. Holes on separate anions were mostly tried only with parallel spins, so their net spin is undecided.", "known_error": "Against 60 measured levels of pairs, most of them in Si and none a deep one in an oxide, this method's HSE06 missed by 0.09 eV on average and by at most 0.42, so close levels or spins may be in the wrong order, and 14 of the 60 came out metastable or at or beyond a band's edge. Against 18 measured binding energies HSE06 missed by 0.21 eV on average and by at most 0.74, nearly always binding too strongly. Other functionals' values weren't checked against measurements. Levels in wide-gap oxides and nitrides are probably less sure, since they move with the share of exact exchange. The large cell moved about 95% of r²SCAN's levels and bindings by 0.09 eV or less, though it tends to move a layered host's further. Searching 61 defects again, with three times the random moves, found a lower state in HSE06 for 5 of them, by 0.2 to 0.5 eV, and at 7 of 183 stable charges.", "definitions": "The two parts are nearest neighbours of their kinds of site, and an interstitial lies beside its partner or on an atom beside it. A binding energy is the separate parts' energy less the pair's, so it's positive where they attract. At a fixed charge the parts share it in the cheapest way that their counted states allow, which may leave a hole (h⁺) or an electron (e⁻) to the crystal. At a given Fermi level each has its own stable charge, and electrons come and go at that level. A neutral defect is the lowest of its neutral state and its charged ones with their carriers given to the crystal, at the band's edge or self-trapped. Each charge has the lowest sites, shape and spin that were found for it, so a level may join states on unlike sites. Levels are thermodynamic. Stable charges, structures and unlabelled values are HSE06's. A level at or just beyond an edge is of a localised state, and may lie inside the real gap, above all where HSE06's is too narrow. Another functional's values are for the same charges, from its own valence band, and may lie outside its own gap. They're left out where no such state was obtained in it, or its lowest isn't counted. A state isn't counted if a carrier has over 30% of its weight spread on the far half of the atoms, so shallow, hydrogen-like levels are missing, and such a donor or acceptor shows as charged across the gap. Nor is one in which the host breaks down at an extreme charge, by joining its anions with more holes than the parts bring or by further atoms leaving their sites, though most that have a milder charge's shape do count, as do most pairs with v_O at +2. Such states weren't searched in full. A state's energy is its cell's less the perfect cell's, with its electrons exchanged at the valence band's top and no reservoir for its atoms. Its nearest atoms are in Å from its middle. An atom's moment is the spin in its share of the cell, which can be a neighbour's dangling bond's. A small v is a vacancy.", "notes_with_values_in_HSE06_unless_they_name_another_method": [], "band_gap_eV": {"HSE06": 3.2, "r2SCAN": 2.35}, "binding_energies": {"at_fixed_charge": [{"reaction": "Si_Ga(+1) + N_i(+1) → Si_Ga–N_i(+2)", "binding_eV": {"HSE06": -0.47, "r2SCAN": -0.46, "r2SCAN_in_the_large_cell": -0.46}}, {"reaction": "Si_Ga(+1) + N_i(0) → Si_Ga–N_i(+1)", "binding_eV": {"HSE06": 0.49, "r2SCAN": 0.49, "r2SCAN_in_the_large_cell": 0.48}}, {"reaction": "Si_Ga(+1) + N_i(-1) → Si_Ga–N_i(0)", "binding_eV": {"HSE06": 1.29, "r2SCAN": 1.25, "r2SCAN_in_the_large_cell": 1.24}}], "by_fermi_level_in_HSE06": [{"fermi_level": "the valence band's top", "reaction": "Si_Ga(+1) + N_i(+3) + 2 e⁻ → Si_Ga–N_i(+2)", "binding_eV": {"HSE06": -0.83}}, {"fermi_level": "mid-gap", "reaction": "Si_Ga(+1) + N_i(+1) + e⁻ → Si_Ga–N_i(+1)", "binding_eV": {"HSE06": 0.1}}, {"fermi_level": "the conduction band's bottom", "reaction": "Si_Ga(+1) + N_i(-1) → Si_Ga–N_i(0)", "binding_eV": {"HSE06": 1.29}}], "between_neutral_defects_in_HSE06": {"binding_eV": {"HSE06": 1.89}, "with_their_carriers_in_the_crystal": ["Si_Ga(+1)"]}}, "stable_charges_in_HSE06": [2, 1, 0], "charge_transition_levels": [{"transition": "(+2/+1)", "above_valence_band_eV": {"HSE06": 1.03, "r2SCAN": 0.54, "r2SCAN_in_the_large_cell": 0.54}, "below_conduction_band_in_HSE06_eV": 2.17}, {"transition": "(+1/0)", "above_valence_band_eV": {"HSE06": 1.8, "r2SCAN": 1.28, "r2SCAN_in_the_large_cell": 1.29}, "below_conduction_band_in_HSE06_eV": 1.4}], "parts_alone": {"Si_Ga": {"stable_charges_in_HSE06": [1], "charge_transition_levels": []}, "N_i": {"stable_charges_in_HSE06": [3, 2, 1, 0, -1], "charge_transition_levels": [{"transition": "(+3/+2)", "above_valence_band_eV": {"HSE06": 0.02, "r2SCAN": -0.53, "r2SCAN_in_the_large_cell": -0.51}, "below_conduction_band_in_HSE06_eV": 3.18}, {"transition": "(+2/+1)", "above_valence_band_eV": {"HSE06": 0.33, "r2SCAN": -0.17, "r2SCAN_in_the_large_cell": -0.16}, "below_conduction_band_in_HSE06_eV": 2.86}, {"transition": "(+1/0)", "above_valence_band_eV": {"HSE06": 1.99, "r2SCAN": 1.48, "r2SCAN_in_the_large_cell": 1.48}, "below_conduction_band_in_HSE06_eV": 1.2}, {"transition": "(0/-1)", "above_valence_band_eV": {"HSE06": 2.6, "r2SCAN": 2.05, "r2SCAN_in_the_large_cell": 2.05}, "below_conduction_band_in_HSE06_eV": 0.6}]}}, "states": [{"method": "HSE06", "charge": 4, "stable_for_fermi_levels_eV": null, "net_spin_μB": 0, "structure": "One Si lies 0.98 Å from a 4-fold site of Ga, with 5 N at 1.76 to 2.10 Å and 3 Ga at 2.64 Å. One N lies 0.84 Å from a 4-fold site of N, with 1 N at 1.10 Å and 1 Si at 2.10 Å. Those two atoms are 2.10 Å apart.", "energy_eV": {"HSE06": 2763.829}, "of_which_Kumagai_Oba_correction_eV": 2.599}, {"method": "HSE06", "charge": 3, "stable_for_fermi_levels_eV": null, "net_spin_μB": 1, "structure": "One Si lies 0.51 Å from a 4-fold site of Ga, with 4 N at 1.73 to 1.81 Å. One N lies 0.77 Å from a 4-fold site of N, with 1 N at 1.16 Å and 1 Si at 1.81 Å. Those two atoms are 1.81 Å apart. Its largest moments, in μB, are 0.42 on N and 0.36 on N.", "energy_eV": {"HSE06": 2763.467}, "of_which_Kumagai_Oba_correction_eV": 1.534}, {"method": "HSE06", "charge": 2, "stable_for_fermi_levels_eV": [0.0, 1.03], "net_spin_μB": 2, "structure": "One Si lies 0.33 Å from a 4-fold site of Ga, with 4 N at 1.74 to 1.79 Å. One N lies 0.67 Å from a 4-fold site of N, with 1 N at 1.26 Å, 1 Si at 1.79 Å and 1 Ga at 2.05 Å. Those two atoms are 1.79 Å apart. Of the host's other atoms, these have drawn apart: Ga–N from 1.95 to 2.65 Å. Its largest moments, in μB, are 0.86 on N and 0.72 on N.", "energy_eV": {"HSE06": 2763.188}, "of_which_Kumagai_Oba_correction_eV": 0.707, "nearest_atoms": ["N -0.15 0.08 0.88", "Si 0.15 -0.08 -0.88", "N 0.67 -0.38 1.72", "N -1.31 0.76 -1.31", "N 1.67 0.72 -1.20", "N 0.21 -1.80 -1.20", "Ga -1.61 0.93 2.05", "Ga 0.27 -2.27 2.18"], "next_state_found": {"method": "HSE06", "higher_by_eV": {"HSE06": 0.05}, "net_spin_μB": 2, "structure": "One Si lies 0.30 Å from a 4-fold site of Ga, with 4 N at 1.74 to 1.79 Å. One N lies 0.65 Å from a 4-fold site of N, with 1 N at 1.26 Å, 1 Si at 1.79 Å and 1 Ga at 2.07 Å. Those two atoms are 1.79 Å apart. Of the host's other atoms, these have drawn apart: Ga–N from 1.95 to 2.66 Å. Its largest moments, in μB, are 0.86 on N and 0.73 on N."}}, {"method": "HSE06", "charge": 1, "stable_for_fermi_levels_eV": [1.03, 1.8], "net_spin_μB": 1, "structure": "One Si lies on a 4-fold site of Ga, with 4 N at 1.69 to 1.78 Å. One N lies 0.72 Å from a 4-fold site of N, with 1 N at 1.34 Å, 1 Si at 1.69 Å and 1 Ga at 1.94 Å. Those two atoms are 1.69 Å apart. Of the host's other atoms, these have drawn apart: Ga–N from 1.95 to 2.60 Å. Its largest moments, in μB, are 0.67 on N and 0.16 on N.", "energy_eV": {"HSE06": 2764.218}, "of_which_Kumagai_Oba_correction_eV": 0.184, "nearest_atoms": ["N 0.16 -0.09 0.82", "Si -0.16 0.09 -0.82", "N -0.72 0.42 1.70", "N 1.29 -0.75 -1.35", "N -1.70 -0.69 -1.24", "N -0.26 1.82 -1.24", "Ga 1.52 -0.88 1.96", "Ga -2.09 -0.83 2.13", "Ga -0.32 2.22 2.13"], "next_state_found": {"method": "HSE06", "higher_by_eV": {"HSE06": 0.12}, "net_spin_μB": 1, "structure": "One Si lies on a 4-fold site of Ga, with 4 N at 1.72 to 1.78 Å. One N lies 0.70 Å from a 4-fold site of N, with 1 N at 1.34 Å, 1 Si at 1.72 Å and 1 Ga at 1.94 Å. Those two atoms are 1.72 Å apart. Of the host's other atoms, these have drawn apart: Ga–N from 1.95 to 2.57 Å. Its largest moments, in μB, are 0.53 on N and 0.28 on N."}}, {"method": "HSE06", "charge": 0, "stable_for_fermi_levels_eV": [1.8, 3.2], "net_spin_μB": 0, "structure": "One Si lies on a 4-fold site of Ga, with 4 N at 1.66 to 1.80 Å. One N lies 0.77 Å from a 4-fold site of N, with 1 N at 1.43 Å, 1 Si at 1.66 Å and 1 Ga at 1.86 Å. Those two atoms are 1.66 Å apart.", "energy_eV": {"HSE06": 2766.018}, "of_which_Kumagai_Oba_correction_eV": 0, "nearest_atoms": ["N 0.19 -0.11 0.80", "Si -0.19 0.11 -0.80", "N -0.65 0.38 1.85", "N 1.27 -0.73 -1.38", "N -1.74 -0.67 -1.26", "N -0.29 1.84 -1.26", "Ga 1.47 -0.85 1.93", "Ga -0.36 2.17 2.10", "Ga -2.06 -0.77 2.10"], "next_state_found": {"method": "HSE06", "higher_by_eV": {"HSE06": 0.03}, "net_spin_μB": 0, "structure": "One Si lies on a 4-fold site of Ga, with 4 N at 1.65 to 1.80 Å. One N lies 0.77 Å from a 4-fold site of N, with 1 N at 1.43 Å, 1 Si at 1.65 Å and 1 Ga at 1.85 Å. Those two atoms are 1.65 Å apart. Of the host's other atoms, these have drawn apart: Ga–N from 1.95 to 2.81 Å."}}], "search": {"charges_tried": [-2, -1, 0, 1, 2, 3, 4], "r2SCAN_relaxations_in_the_small_cell": 453, "r2SCAN_relaxations_in_the_main_cell": 57, "HSE06_relaxations": 22}, "host_crystal": {"lattice": "relaxed in r²SCAN", "primitive_cell_Å": ["3.1830 0.0000 0.0000", "-1.5915 2.7566 0.0000", "0.0000 0.0000 5.1833"], "atoms_Å": ["Ga 0.0000 1.8377 0.0001", "Ga 1.5915 0.9189 2.5917", "N 0.0000 1.8377 1.9530", "N 1.5915 0.9189 4.5447"], "static_permittivity_in_r2SCAN_xx_yy_zz": [9.6, 9.6, 10.6], "supercells": {"small": {"atoms": 72, "nearest_image_Å": 9.9}, "main": {"atoms": 156, "nearest_image_Å": 12.6, "matrix": [[3, -1, 1], [-2, -3, 2], [1, -2, -2]], "k_point": [0.23, 0.27, 0.25]}, "large": {"atoms": 312, "nearest_image_Å": 16.4}}}, "run_times": ["search of many r²SCAN relaxations, four at a time, in the small cell, 12 runs (72 to 73 atoms): 673 to 2,165 s each on 16 vCPUs (AMD EPYC).", "r²SCAN relaxation, in the main cell, 58 runs: 49 to 443 s each on 8 vCPUs (AMD EPYC, Intel Xeon).", "HSE06 band edges, in the primitive cell (4 atoms): 11 s on 32 vCPUs (AMD EPYC).", "r²SCAN band edges, in the primitive cell, 2 runs (4 atoms): 6 to 9 s each on 32 vCPUs (AMD EPYC).", "HSE06 relaxation, in the main cell, 23 runs: 6 to 24 s each on one H100.", "r²SCAN relaxation, in the large cell: 58 s on 32 vCPUs (AMD EPYC).", "r²SCAN relaxation, in the large cell, 3 runs: 7 to 9 s each on one H100."]}